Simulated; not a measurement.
{"formula": "BaPd5As3", "space_group": "Cmcm", "property": "optical response and colour of a metal", "method": {"name": "r²SCAN", "program": "dft", "known_error": "In our tests on 21 metals, its reflectance near 633 nm missed the measured one by 4 percentage points in the median, but by 19 to 28 in copper, TiN and AuAl₂, and in an earlier test by 38 in VN."}, "notes": ["The spectrum is that of independent particles, without local fields or spin–orbit coupling. The free electrons' damping isn't calculated, but taken as 0.1 eV. The transitions between bands are smeared by 0.1 eV, and their lifetimes, which would smooth peaks and dips, are left out.", "A reflectance is a flat surface's at normal incidence, and the colour is that of its mirror reflection in daylight. They and ε are means over polarisations. The film is free-standing and has that mean ε, and the sunlight is AM1.5G. The sphere is far smaller than the wavelength, and a value for a range is a mean over photon energy.", "The lowest plasmon is taken as the first energy at which ε₁ rises through zero with an ε₂ under 2, or under 5 if that zero is sharp. The strongest peak of energy loss can lie far higher. Over 8 eV ε₁ often grazes zero, so the plasmon can be many eV wide, and another zero could have counted. Its energy hasn't been tested against measurement."], "values": {"unscreened_plasma_energy_of_free_electrons_eV": 2.47, "least_unscreened_plasma_energy_over_polarisations_eV": 2.05, "polarisation_of_plasmon_and_onset": "along a", "lowest_plasmon_eV": 12.41, "interband_onset_eV": null, "reflectance_percent": {"450 nm": 47, "550 nm": 53, "633 nm": 57, "650 nm": 56}, "permittivity_at_633_nm": {"ε1": -3.4, "ε2": 19}, "interband_ε2": {"0.5 eV": 62, "0.75 eV": 44, "1 eV": 34, "1.25 eV": 29, "1.5 eV": 21, "2 eV": 18, "3 eV": 8.3, "5 eV": 6.2}, "plasmonic_quality_−ε1/ε2_at_633_nm": 0.18, "colour_CIELAB": {"L*": 78, "a*": 2, "b*": 6, "C*": 6}, "sunlight_absorbed_by_an_opaque_piece_percent": 44, "daylight_through_a_10_nm_film_percent": 31, "width_of_hyperbolic_range_eV": 0.0, "absorption_of_a_small_sphere_in_water_um2_per_um3": {"400 to 700 nm": 22, "700 to 1350 nm": 5.9}, "mean_interband_ε2_from_800_to_2500_nm": 36}, "structure": {"cell": {"a": 4.001, "b": 13.169, "c": 12.966}, "sites": [["Ba", "4c", 0, 0.1542, 0.25], ["Pd", "4a", 0, 0, 0], ["Pd", "8f", 0, 0.2016, 0.5675], ["Pd", "8f", 0, 0.4412, 0.1453], ["As", "4c", 0, 0.8766, 0.25], ["As", "8f", 0, 0.3835, 0.5399]], "relaxed_in": "r²SCAN", "starting_structure": "a calculated one from the Alexandria database"}, "ground_state": {"method": "r²SCAN", "program": "dft", "energy_above_hull_meV_per_atom": 0, "magnetic_order": "none"}, "notes_on_the_results": {"notes": ["The free electrons' plasma energy is 2.47 eV (3.1 along a, 2.0 along b and 2.1 along c). The plasmon is given for light polarised along a, where the crystal conducts best. That polarisation's ε₁ first rises through zero at 0.87 eV, but with an ε₂ of 37 that is too damped to count as a plasmon. The lowest zero that is sharp, or has little loss, is the plasmon at 12.41 eV.", "For light polarised along a, the ε₂ of the transitions between bands is already over 1 at 0.3 eV, the lowest energy that is looked at, so no onset is given. A clear window, in which it stays under 1 just above the plasmon, is looked for only where the plasmon lies under 5 eV.", "At 633 nm, by axis, ε is −5.2 + 18i along a, −6.0 + 18i along b and 0.99 + 19i along c. Depending on the polarisation, it reflects 58% along a, 60% along b and 52% along c, a contrast of 7 points by the unrounded values.", "The absorption of a small sphere of it in water has no strong, clear peak between 0.5 and 5 eV, but rises to 54 μm² per μm³ by 5 eV. The sphere's plasmon needs ε₁ near −3.5 and a small ε₂.", "From 1.27 eV to 2.00 eV, ε₁ is negative for one polarisation and positive for another, and that is the widest of several such stretches. But to count as hyperbolic it has to be larger in size than ε₂ in both, and no such range is 0.05 eV wide. Within that stretch it comes nearest at 1.68 eV, where ε is −1.6 + 19i along a, −5.4 + 20i along b and 3.6 + 18i along c."]}, "run_times": {"this_property": ["r²SCAN single point with independent-particle optics (18 atoms, 192 k-points, 306 bands, k·p interpolation between the k-points): 3.0 min on 16 vCPUs (Intel Xeon)."]}}